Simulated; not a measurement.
{"formula": "Cu2FeGeSe4", "space_group": "I-42m", "property": "surface energy and band edges", "of": {"face": "(1 0 1)", "terminations": ["Ge, with Se at 0.60 Å beneath it as cut", "Se, with Cu at 0.65 Å, Se at 1.28 Å and Fe at 1.90 Å beneath it as cut"]}, "method": {"name": "r²SCAN on a slab, with HSE06 for the band edges that are marked so", "program": "dft"}, "notes": ["The cut breaks 5.8 Cu–Se (2.40 Å) and 5.8 Ge–Se (2.42 Å) bonds per nm², for the two new faces together.", "The slab's two sides differ, so its energy and stress are their means, and any pair of numbers is in the order of the terminations.", "The slab is bare and stoichiometric. A learned potential (PET-OMat) chose its cut and starting positions, from which r²SCAN relaxed it, with its middle held.", "The remaining notes are on the crystal's structure and ground state.", "r²SCAN can choose the wrong magnetic order, or give one to a crystal that really has none."], "caution": "Some of these results are doubtful; see the notes after them.", "values": {"mean_surface_energy_J_per_m2": null, "ionisation_energy_eV": null, "electron_affinity_eV": null}, "structure": {"cell": {"a": 5.611, "c": 11.005}, "sites": [["Cu", "4d", 0, 0.5, 0.25], ["Fe", "2a", 0, 0, 0], ["Ge", "2b", 0, 0, 0.5], ["Se", "8i", 0.2519, 0.2519, 0.128]], "relaxed_in": "r²SCAN", "starting_structure": "a calculated one from the Materials Project", "slab": {"atoms": 48, "thickness_A": 30.0, "surface_cell": {"a": 5.61, "b": 6.78, "gamma": 114.4}}}, "ground_state": {"method": "r²SCAN", "program": "dft", "energy_above_hull_meV_per_atom": 13, "magnetic_order": "antiferromagnetic"}, "notes_on_the_results": {"notes": ["Those differ slightly, which adds to the error of any difference between the runs, and can by itself fail a check.", "The slab, or the cell that it's set against, may not have kept the crystal's state of spins and orbitals, since the slab has under a quarter of that cell's gap. So its figures are unreliable, and none is given as a value.", "The remaining notes are on the crystal's structure and ground state.", "Without a U, the gap in r²SCAN of a compound with moments on an open d shell can be several times too narrow."], "on_the_method": {"known_error": "None applies, since it gives no value."}}, "run_times": {"this_property": ["The learned potential PET-OMat, first guess at the structure, which DFT may not use (16 atoms): 15 s on 4 vCPUs (Intel Xeon).", "The learned potential PET-OMat, screening and relaxations of candidate slabs, 5 runs: from 49 s (at most 96 atoms, 1 face) to 6.3 min (at most 96 atoms, 12 faces) on 16 vCPUs, summing to 12 min.", "r²SCAN relaxation in a fixed cell, 10 runs (spin-polarised, cell with vacuum): from 42 s (32 atoms, 8 k-points, 4 steps) to 13 min (80 atoms, 18 k-points, 5 steps) on 16 vCPUs (AMD EPYC), summing to 58 min.", "r²SCAN single point, 23 runs (spin-polarised): from 33 s (32 atoms, 6 k-points, cell with vacuum) to 12 min (48 atoms, 80 k-points, cell with vacuum) on 16 vCPUs (AMD EPYC), summing to 91 min.", "r²SCAN single point, 3 runs (spin-polarised, cell with vacuum): from 11 min (80 atoms, 40 k-points) to 16 min (96 atoms, 36 k-points) on 32 vCPUs, summing to 41 min.", "r²SCAN single point with band energies, 3 runs (spin-polarised): from 16 s (16 atoms, 64 k-points, bands at 1 k-point) to 21 min (96 atoms, 15 k-points, bands at 22 k-points, cell with vacuum) on 16 vCPUs (AMD EPYC), summing to 25 min.", "r²SCAN single point with band energies (16 atoms, 25 k-points, bands at 1 k-point, spin-polarised): 24 s on 4 vCPUs (AMD EPYC).", "r²SCAN single point with band energies (80 atoms, 40 k-points, bands at 17 k-points, spin-polarised, cell with vacuum): 14 min on 32 vCPUs (AMD EPYC).", "HSE06 single point with band energies (16 atoms, 25 k-points, bands at 7 k-points, spin-polarised): 3.1 min on 16 vCPUs (AMD EPYC).", "HSE06 single point (32 atoms, 6 k-points, spin-polarised, cell with vacuum): 92 min on 16 vCPUs (AMD EPYC).", "HSE06 single point (48 atoms, 6 k-points, spin-polarised, cell with vacuum): 11 h on 32 vCPUs (AMD EPYC).", "HSE06 single point, with its SCF unconverged (48 atoms, 6 k-points, spin-polarised, cell with vacuum): 11 min on 32 vCPUs (AMD EPYC).", "HSE06 single point (32 atoms, 12 k-points, spin-polarised, cell with vacuum): 6.8 min on 16 vCPUs (AMD EPYC).", "HSE06 single point (64 atoms, 6 k-points, spin-polarised, cell with vacuum): 10 min on 32 vCPUs (Intel Xeon).", "Together these used 469 vCPU-hours.", "These runs were for 5 cuts of its faces together."]}}